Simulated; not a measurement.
{"material": "P6₃/mmc Pt₂B(0001) on Im-3m W(111)", "family": "joints between two conductors", "design": {"substrate": "W", "film": "Pt2B", "fit": 1}, "method": "One abrupt interface between two stoichiometric slabs in vacuum, at 0 K, with the film strained to the substrate. Indices are on the axes of each space group's standard setting. Each crystal was relaxed beforehand in r²SCAN+rVV10 in VASP. The learned potential PET-MAD ranked its faces and endings, and with D3 chose the arrangement, and but for magnetic metals and some other magnets set the film's thinning and inner displacements and each slab's far face, which DFT holds as they are. r²SCAN+rVV10 in our DFT code (PAW, 480 eV, dipole correction) relaxed up to 6 Å on each side of the interface, and the same atoms of each slab alone, for up to three pairs of endings. The values are those of the pair with the highest work of separation less the cost of its two cuts, which is the potential's less what the bare slabs gain in DFT.", "check_against_measurements": {"summary": "The works were compared with published values for 30 pairs. The 6 pairs of solid elements, whose values rest on estimated surface energies, were 0.27 J/m² off (root mean square), but the 24 of a metal on a carbide, nitride or boride, mostly measured as liquid drops and then raised by 28% (the median by which the solid metals' calculated surface energies exceed their liquids' measured surface tensions), were 1.3 J/m² too high on average, and their differences hardly beat predicting none (1.15 against 1.26 J/m²). The work functions of 41 faces, nearly all of elements, were 0.31 eV off, and 0.11 eV too low on average. Works between other compounds, and the distance, are unchecked. About a fifth of the library was added after this comparison: most of its magnets, ordered alloys and semimetals, every crystal of over 24 atoms, and those with Pr, Nd or a noble gas.", "properties": {"work of separation": {"bar": "missed, with an error in a change of 1.18 J/m², against a bar of 0.45 and 1.44 for predicting no change", "least_change_taken_as_resolved": "1.45 J/m²"}, "contact potential": {"bar": "missed, with an error in a change of 0.41 eV, against a bar of 0.30 and 0.82 for predicting no change", "least_change_taken_as_resolved": "0.45 eV"}}}, "warnings": ["Nothing tests how far the two crystals would react in time, or whether this interface could be grown. Other faces, endings or oxygen contents can give very different values."], "caution": "Some of these results are doubtful; see the notes after them.", "substrate": {"formula": "W", "space_group": "Im-3m", "lattice_lengths_A": [3.159, 3.159, 3.159], "face": "(111)", "cells_in_the_ending": 1, "outer_planes_before_relaxing": "W, W at 0.9 Å, W at 1.8 Å, W at 2.7 Å", "bare_work_function_eV": 4.26}, "film": {"formula": "Pt2B", "space_group": "P6_3/mmc", "lattice_lengths_A": [2.923, 2.923, 10.326], "face": "(0001)", "cells_in_the_ending": 1, "outer_planes_before_relaxing": "Pt, B at 1.4 Å, Pt at 2.8 Å", "on_the_relaxed_bare_face": "each element's outermost atom lies at a depth of 0.0 Å for Pt and 1.4 Å for B", "note": "The lattice lengths are the unstrained crystal's, and the bare levels the strained film's.", "bare_work_function_eV": 5.42}, "fit": "7 cells of Pt₂B(0001) on 3 of W(111), with [5-4-10] along [1-21], in 51.8 Å² and 102 atoms; the film is strained by +0.0% and +0.0% in the plane and +0.2% along its normal", "values": {"work_of_separation_J_per_m2": 4.41, "shortest_distance_across_A": 2.53, "contact_potential_eV": 1.17}, "standard_errors": {}, "definitions": {"work_of_separation_J_per_m2": "The energy to part the interface into two relaxed slabs, with the film still strained.", "shortest_distance_across_A": "The shortest distance between an atom of the substrate and one of the film.", "contact_potential_eV": "The film's work function less the substrate's, on the bare faces that join."}, "search": ["the learned potential PET-MAD, with D3's dispersion, relaxed 32 placings, and has a work of separation of 4.64 J/m² for this one", "Pt₂B ends, before relaxing and in one cell of its face, in Pt, B at 1.4 Å, Pt at 2.8 Å"], "other_endings": [], "bonding": "shortest distance across 2.53 Å (Pt–W, the film's atom first); contacts within 1.17 times their covalent radii and 0.7 Å of both atoms' shortest: Pt–W 46.3 per nm² at 2.53–3.16 Å", "structure": {"cell_A": [[0.0, 7.738, 0.0], [-6.701, -3.869, 0.0], [0.0, 0.0, 40.32]], "symbols": "W W W W W W W W W W W W W W W W W W W W W W W W W W W W W W W W W W W W W W W Pt B Pt Pt B Pt Pt B Pt Pt B Pt Pt B Pt Pt B Pt Pt B Pt Pt B Pt Pt B Pt Pt B Pt Pt B Pt Pt B Pt Pt B Pt Pt B Pt Pt B Pt Pt B Pt Pt B Pt Pt B Pt Pt B Pt Pt B Pt Pt B Pt", "substrate_atoms": 39, "positions_from_the_learned_potential_A": [[-4.46, -0.0, 7.25], [-2.23, 1.29, 7.98], [-4.46, 2.57, 8.77], [-6.7, 3.87, 9.74], [-2.23, 1.29, 10.65], [-4.47, 2.58, 11.56], [-4.47, -0.0, 12.48], [-2.24, 1.29, 13.41], [-4.47, 2.57, 14.31], [-4.47, 0.0, 15.26], [-2.24, 1.29, 16.18], [-4.5, 2.58, 17.12], [-4.4, 0.06, 17.91], [-6.7, 3.87, 7.25], [-4.46, 5.15, 7.98], [-6.7, -1.3, 8.77], [-2.23, 3.87, 9.74], [-4.46, 5.16, 10.65], [-6.7, -1.29, 11.56], [0.0, 0.0, 12.48], [-4.47, -2.58, 13.38], [-0.0, 2.58, 14.3], [-0.0, 0.0, 15.21], [-4.47, 5.14, 16.05], [-6.7, -1.26, 17.07], [-0.08, 0.06, 17.81], [-2.23, 3.87, 7.25], [-6.69, 1.29, 7.98], [-2.23, 6.44, 8.77], [-4.46, -0.0, 9.74], [-6.7, 1.29, 10.65], [-2.23, 6.45, 11.56], [-2.23, 3.87, 12.48], [-6.7, 1.29, 13.4], [-2.23, -1.28, 14.31], [-2.24, 3.87, 15.2], [-0.0, 5.16, 16.11], [-2.22, 6.44, 17.08], [-2.23, 3.78, 17.78], [-1.76, -0.66, 33.07], [-0.48, 0.45, 31.73], [-1.76, -0.65, 30.28], [-0.49, 0.46, 27.9], [-1.76, -0.65, 26.52], [-0.49, 0.46, 25.13], [-1.81, -0.6, 22.72], [-0.66, 0.48, 21.26], [-2.0, -0.68, 19.89], [-5.59, 3.77, 33.07], [-4.31, 4.87, 31.73], [-5.59, 3.77, 30.28], [-4.32, 4.88, 27.9], [-5.59, 3.77, 26.52], [-4.31, 4.88, 25.13], [-5.62, 3.73, 22.87], [-4.33, 4.75, 21.49], [-5.72, 3.66, 20.21], [-6.54, 1.0, 33.07], [-5.27, 2.11, 31.73], [-6.55, 1.0, 30.28], [-5.27, 2.11, 27.9], [-6.55, 1.01, 26.52], [-5.27, 2.11, 25.13], [-6.56, 0.96, 22.61], [-5.28, 2.03, 21.43], [-0.01, 5.12, 18.77], [-2.71, 4.32, 33.07], [-1.44, 5.42, 31.73], [-2.72, 4.32, 30.28], [-1.44, 5.43, 27.9], [-2.72, 4.32, 26.52], [-1.44, 5.43, 25.13], [-2.71, 4.31, 22.91], [-1.45, 5.5, 21.49], [-2.61, 4.32, 20.26], [-3.67, 1.56, 33.07], [-2.4, 2.66, 31.73], [-3.68, 1.56, 30.28], [-2.4, 2.67, 27.9], [-3.68, 1.56, 26.52], [-2.4, 2.67, 25.13], [-3.66, 1.6, 22.74], [-2.32, 2.59, 21.38], [-3.77, 1.66, 19.91], [-4.63, -1.21, 33.07], [-3.36, -0.1, 31.73], [-4.64, -1.21, 30.28], [-3.36, -0.1, 27.9], [-4.63, -1.2, 26.52], [-3.36, -0.1, 25.13], [-4.6, -1.21, 22.51], [-3.47, -0.0, 21.27], [-4.46, -2.39, 18.59], [-0.8, 2.11, 33.07], [-6.23, -0.66, 31.73], [-0.81, 2.11, 30.28], [-6.23, -0.65, 27.9], [-0.81, 2.11, 26.52], [-6.23, -0.65, 25.13], [-0.8, 2.05, 22.73], [-6.25, -0.7, 21.41], [-0.57, 2.26, 19.88]], "relaxed_positions_A": [[-4.46, -0.0, 7.25], [-2.23, 1.29, 7.98], [-4.46, 2.57, 8.77], [-6.7, 3.87, 9.74], [-2.23, 1.29, 10.65], [-4.47, 2.58, 11.56], [-4.47, 0.0, 12.48], [-2.24, 1.29, 13.43], [-4.47, 2.57, 14.32], [-4.46, 0.01, 15.26], [-2.24, 1.29, 16.18], [-4.5, 2.59, 17.12], [-4.37, 0.06, 17.95], [-6.7, 3.87, 7.25], [-4.46, 5.15, 7.98], [-6.7, -1.3, 8.77], [-2.23, 3.87, 9.74], [-4.46, 5.16, 10.65], [-6.7, -1.29, 11.56], [0.0, 0.0, 12.48], [-4.47, -2.58, 13.39], [0.01, 2.59, 14.3], [-0.01, 0.01, 15.23], [-4.46, 5.14, 16.06], [-6.67, -1.25, 17.08], [-0.06, 0.06, 17.83], [-2.23, 3.87, 7.25], [-6.69, 1.29, 7.98], [-2.23, 6.44, 8.77], [-4.46, -0.0, 9.74], [-6.7, 1.29, 10.65], [-2.23, 6.45, 11.56], [-2.23, 3.87, 12.48], [-6.7, 1.29, 13.4], [-2.23, -1.29, 14.3], [-2.23, 3.86, 15.21], [-0.0, 5.16, 16.12], [-2.22, 6.44, 17.08], [-2.22, 3.79, 17.79], [-1.8, -0.68, 33.08], [-0.53, 0.42, 31.74], [-1.81, -0.68, 30.28], [-0.53, 0.43, 27.91], [-1.81, -0.68, 26.52], [-0.53, 0.43, 25.14], [-1.84, -0.65, 22.7], [-0.59, 0.4, 21.33], [-1.99, -0.71, 19.87], [-5.63, 3.74, 33.08], [-4.36, 4.84, 31.74], [-5.64, 3.74, 30.28], [-4.36, 4.85, 27.91], [-5.64, 3.74, 26.52], [-4.36, 4.85, 25.14], [-5.62, 3.67, 22.87], [-4.37, 4.78, 21.48], [-5.7, 3.62, 20.2], [-6.59, 0.98, 33.08], [-5.32, 2.08, 31.74], [-6.59, 0.98, 30.28], [-5.32, 2.09, 27.91], [-6.59, 0.98, 26.52], [-5.32, 2.09, 25.14], [-6.62, 0.92, 22.6], [-5.32, 1.98, 21.46], [0.02, 5.16, 18.79], [-2.76, 4.29, 33.08], [-1.49, 5.4, 31.74], [-2.77, 4.29, 30.28], [-1.49, 5.4, 27.91], [-2.76, 4.3, 26.52], [-1.49, 5.4, 25.14], [-2.76, 4.32, 22.92], [-1.48, 5.45, 21.45], [-2.66, 4.24, 20.26], [-3.71, 1.53, 33.08], [-2.44, 2.63, 31.74], [-3.72, 1.53, 30.28], [-2.45, 2.64, 27.91], [-3.72, 1.53, 26.52], [-2.44, 2.64, 25.14], [-3.66, 1.6, 22.75], [-2.32, 2.62, 21.49], [-3.79, 1.6, 19.93], [-4.67, -1.24, 33.08], [-3.4, -0.13, 31.74], [-4.68, -1.23, 30.28], [-3.4, -0.12, 27.91], [-4.68, -1.23, 26.52], [-3.4, -0.12, 25.14], [-4.63, -1.21, 22.49], [-3.45, -0.04, 21.3], [-4.46, -2.38, 18.62], [-0.84, 2.08, 33.08], [-6.27, -0.68, 31.74], [-0.85, 2.08, 30.28], [-6.27, -0.68, 27.91], [-0.85, 2.09, 26.52], [-6.27, -0.68, 25.14], [-0.78, 1.99, 22.73], [-6.27, -0.71, 21.37], [-0.6, 2.24, 19.85]], "largest_force_eV_per_A": 0.043}, "notes_on_the_results": {"warnings": ["The joined cell has rearranged, moving an atom of Pt in Pt₂B by 1.8 Å, and another search could end elsewhere.", "The crystals have begun to react or mix, and the values include that. These atoms have lost at least half of their shortest bonds to their own crystal, and are bonded to the other: 2 Pt of Pt₂B (from B to W)."]}, "run_times": ["structure search with the learned potential PET-MAD and D3 (102 atoms): 198 s on 16 vCPUs (AMD EPYC).", "r²SCAN+rVV10 relaxation of a slab in our DFT code, 3 runs (39 to 102 atoms): 82 to 543 s each on 16 vCPUs (AMD EPYC).", "r²SCAN+rVV10 single point of a slab in our DFT code, 3 runs (39 to 102 atoms): 56 to 391 s each on 16 vCPUs (AMD EPYC, Intel Xeon)."]}